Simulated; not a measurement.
{"formula": "C9H10O4", "space_group": "P1", "property": "relaxed structure and formation energy", "method": {"name": "r²SCAN+rVV10", "program": "dft", "known_error": "On molecular and organic crystals with hydrogen in our tests, none with a Hubbard U, it put 14 formation energies 0.1 eV per atom below their measured enthalpies, and made volumes 5% too small, on average. Its competing phases and elements may have used any of our builds. Put on one zero, their energies agreed within 0.13 meV per atom in nine of ten, but about one magnetic run in fifty ended in another state."}, "notes": ["The hull is built from a list of measured and predicted phases of these elements, in the same method. Most of those were relaxed by a learned potential and then loosely by DFT, which in a few left the potential's cell as it was.", "The formation energy leaves out zero-point energy, which matters with so much hydrogen.", "The cohesive energy is relative to free atoms, and not to free molecules.", "An organic compound can lie far above the hull and still keep, since its bonds change only over high barriers.", "A label such as C1 counts that element's sites, in the structure's order.", "The formation energy is relative to graphite, H₂ molecules and O₂ molecules.", "Our list of phases has no other structure of this formula, so none was compared.", "In a crystal of molecules, the gap in r²SCAN+rVV10 was typically 35 to 45% narrower than by G₀W₀ in our tests."], "values": {"formation_energy_eV_per_atom": -0.397, "energy_above_hull_meV_per_atom": 188, "cohesive_energy_eV_per_atom": 4.92, "band_gap_eV": 3.27, "gap_is_direct": false, "least_direct_gap_eV": 3.62, "density_g_per_cm3": 1.54, "volume_Å3_per_atom": 8.53, "magnetic_order": "none", "dimensions_of_bonding": 0, "is_polar": true, "nearest_neighbours_Å": {"H–O": 0.98, "C–H": 1.08, "C–O": 1.23, "C–C": 1.38}, "neighbours": {"C1": "1 O at 1.34 Å and 2 C at 1.40 Å", "C2, C3, C5 and C9": "1 H at 1.08 to 1.09 Å and 2 C at 1.38 to 1.40 Å (C–C–C 120 to 121°)", "C4": "3 C (2 at 1.40 and 1 at 1.46 Å)", "C6": "2 O at 1.23 and 1.34 Å and 1 C at 1.46 Å", "C7 and C8": "2 H at 1.09 Å (108 to 109° apart), 1 O at 1.43 to 1.44 Å and 1 C at 1.50 Å (O–C–C 108 to 113°)", "H1, H2, H3, H5, H7, H8, H9 and H10": "1 C at 1.08 to 1.09 Å", "H4": "1 O at 0.98 Å, facing 1 O at 1.81 Å (O–H···O 178°)", "H6": "1 O at 1.00 Å, facing 1 O at 1.66 Å (O–H···O 169°)", "O1": "1 C at 1.23 Å", "O2": "2 C at 1.34 and 1.44 Å (116° apart)", "O3 and O4": "1 H at 0.98 to 1.00 Å and 1 C at 1.34 to 1.43 Å"}, "lowest_mixture_of_other_formulas": [{"formula": "H2O", "space_group": "R-3", "share_of_atoms": 0.522, "formation_energy_eV_per_atom": -1.067, "structure_is_from": "the Materials Project"}, {"formula": "C", "share_of_atoms": 0.37}, {"formula": "CH4", "space_group": "I-43m", "share_of_atoms": 0.109, "formation_energy_eV_per_atom": -0.258, "structure_is_from": "the Materials Project"}], "energy_above_that_mixture_meV_per_atom": 188}, "measured": ["Measured at an unlisted temperature: a = 4.423 Å, b = 5.685 Å, c = 8.705 Å, α = 80.82°, β = 79.94° and γ = 81.80° (Jeyalaxmi et al., Acta Crystallographica E, 2011; COD 2229064). The relaxed volume is 7.1% smaller. In the measured cell, the relaxed fractional coordinates put every atom but H within 0.10 Å of its measured place, and every H within 0.31 Å. A measured place of H is often rough, above all where it was found with X-rays, which hardly see H and put it too near the atom that it is bonded to.", "Measured: volume 9.19 Å³/atom (293 K, diffraction)."], "structure": {"cell": {"a": 4.242, "b": 5.537, "c": 8.645, "alpha": 80.73, "beta": 79.02, "gamma": 84.37}, "sites": [["C", "1a", 0, 0, 0], ["C", "1a", 0.0336, 0.2021, 0.222], ["C", "1a", 0.1836, 0.7964, 0.0626], ["C", "1a", 0.2179, -0.0003, 0.2849], ["C", "1a", 0.2884, 0.7953, 0.2044], ["C", "1a", 0.3471, 0.0117, 0.4285], ["C", "1a", 0.6198, 0.7966, 0.6275], ["C", "1a", 0.7821, 0.547, 0.6664], ["C", "1a", 0.9226, 0.2027, 0.0817], ["H", "1a", 0.2402, 0.641, -0.0022], ["H", "1a", 0.4293, 0.6374, 0.2532], ["H", "1a", 0.4348, 0.8451, 0.7259], ["H", "1a", 0.4767, 0.3076, 0.6497], ["H", "1a", 0.7965, 0.9349, 0.5981], ["H", "1a", 0.7666, 0.1363, 0.8273], ["H", "1a", 0.7746, 0.358, 0.0346], ["H", "1a", 0.9395, 0.4918, 0.5605], ["H", "1a", 0.9313, 0.5573, 0.7547], ["H", "1a", 0.9771, 0.3589, 0.2854], ["O", "1a", 0.3443, 0.1998, 0.487], ["O", "1a", 0.472, 0.7947, 0.4907], ["O", "1a", 0.5579, 0.3647, 0.7353], ["O", "1a", 0.9058, 0.9895, 0.8623]], "relaxed_in": "r²SCAN+rVV10", "before_relaxation": {"source": "a measured one from the Crystallography Open Database", "space_group": "P1", "cell": {"a": 4.423, "b": 5.685, "c": 8.705, "alpha": 80.82, "beta": 79.94, "gamma": 81.8}, "sites": [["C", "1a", 0, 0, 0], ["C", "1a", 0.0431, 0.2011, 0.2151], ["C", "1a", 0.182, 0.7991, 0.062], ["C", "1a", 0.2264, 0.0017, 0.2775], ["C", "1a", 0.2912, 0.8, 0.1997], ["C", "1a", 0.3546, 0.0141, 0.4202], ["C", "1a", 0.6241, 0.799, 0.6192], ["C", "1a", 0.7836, 0.552, 0.658], ["C", "1a", 0.9284, 0.2003, 0.0778], ["H", "1a", 0.2292, 0.6645, 0.0101], ["H", "1a", 0.41, 0.6646, 0.2417], ["H", "1a", 0.4688, 0.8404, 0.7071], ["H", "1a", 0.51, 0.3492, 0.6549], ["H", "1a", 0.7722, 0.9152, 0.5975], ["H", "1a", 0.791, 0.1172, 0.8309], ["H", "1a", 0.8035, 0.3335, 0.0375], ["H", "1a", 0.9096, 0.5024, 0.5631], ["H", "1a", 0.9204, 0.5555, 0.7332], ["H", "1a", 0.9976, 0.3363, 0.2665], ["O", "1a", 0.3492, 0.1964, 0.4766], ["O", "1a", 0.4812, 0.8003, 0.4821], ["O", "1a", 0.574, 0.3798, 0.7221], ["O", "1a", 0.8996, 0.9875, 0.8641]]}}, "notes_on_the_results": {"notes": ["DFT reaches this structure both by itself and after a learned potential has taken the relaxation's first steps. No distortion of lower symmetry was looked for, except any that an order of spins or orbitals brings, so the crystal may be unstable against one.", "Its volume ends 7% smaller than in the measured structure from which it began. The calculation leaves out thermal and zero-point expansion.", "The strongest bonds, judged by their lengths, form separate C₉H₁₀O₄ groups, and the shortest contact between those is H–O at 1.66 Å. Between atoms other than H it is O–O at 2.64 Å.", "No moments survive from a start with parallel spins.", "The band gap is indirect, from the zone-boundary point k = (0.5, 0, 0.5) to the zone-boundary point k = (0, 0.5, 0.5). The least direct gap lies at a point near k = (0.45, 0.48, 0.28). Here k is in the reciprocal axes of the conventional cell."]}, "run_times": {"relaxation_and_ground_state": ["The learned potential PET-MAD, first guess at the structure, which DFT may not use (23 atoms): 27 s on 4 vCPUs (AMD EPYC).", "r²SCAN+rVV10 single point, 2 runs (23 atoms, 48 k-points, spin-polarised): 9 s each on 16 vCPUs (AMD EPYC).", "r²SCAN+rVV10 relaxation, 5 runs (23 atoms): from 7 s (60 k-points, 2 steps) to 21 s (48 k-points, 13 steps) on 16 vCPUs, summing to 68 s.", "r²SCAN+rVV10 single point with band energies, 3 runs (23 atoms, 60 k-points): from 7 s (bands at 15 k-points) to 13 s (bands at 188 k-points) on 16 vCPUs (AMD EPYC), summing to 29 s.", "Together these used 32 vCPU-minutes."]}}